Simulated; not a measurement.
{"formula": "C6H8N10", "space_group": "P2_1/c", "property": "band gap", "method": {"name": "HSE06, without phonons or spin–orbit coupling, but for the values that name the coupling", "program": "dft", "known_error": ""}, "notes": ["Coordinates of k are in the reciprocal axes of the conventional cell."], "values": {"band_gap_eV": 3.86, "gap_type": "indirect", "valence_top_at": "zone-boundary point k = (0, 0.5, 0)", "conduction_bottom_at": "zone-boundary point k = (0.5, 0, 0)", "least_direct_gap_eV": 3.98, "least_direct_gap_at": "zone-boundary point k = (0.5, 0, 0)", "band_gap_with_spin_orbit_eV": 3.86}, "structure": {"cell": {"a": 5.88, "b": 7.877, "c": 10.015, "beta": 103.52}, "sites": [["C", "4e", 0.0903, 0.0689, 0.0152], ["C", "4e", 0.2089, 0.1697, 0.4727], ["C", "4e", 0.4224, 0.1736, 0.1487], ["H", "4e", 0.0572, 0.0267, 0.3098], ["H", "4e", 0.3165, 0.5543, 0.9091], ["H", "4e", 0.2901, 0.7469, 0.7039], ["H", "4e", 0.3884, 0.546, 0.1899], ["N", "4e", 0.0487, 0.2058, 0.936], ["N", "4e", 0.1772, 0.0261, 0.4], ["N", "4e", 0.273, 0.0409, 0.1186], ["N", "4e", 0.3948, 0.1781, 0.5804], ["N", "4e", 0.3919, 0.6534, 0.2465]], "relaxed_in": "r²SCAN+rVV10", "starting_structure": "a measured one from the Crystallography Open Database"}, "ground_state": {"method": "r²SCAN+rVV10", "program": "dft", "energy_above_hull_meV_per_atom": 41, "band_gap_eV": 2.97, "magnetic_order": "none"}, "notes_on_the_results": {"notes": ["Spin–orbit coupling doesn't change the gap in r²SCAN on this structure, and so is taken not to change HSE06's.", "The remaining notes are on the crystal's structure and ground state.", "Its volume ends 5% smaller than in the measured structure from which it began. The calculation leaves out thermal and zero-point expansion."]}, "run_times": {"this_property": ["HSE06 single point with band energies (48 atoms, 24 k-points, bands at 5 k-points): 39 s on 16 vCPUs (AMD EPYC).", "r²SCAN single point, 2 runs (48 atoms): 5 s (24 k-points) and 11 s (90 k-points) on 16 vCPUs (AMD EPYC).", "r²SCAN single point with band energies, 3 runs (48 atoms, 24 k-points): from 8 s (bands at 30 k-points) to 20 s (bands at 82 k-points) on 16 vCPUs, summing to 37 s.", "r²SCAN+SOC single point with band energies (48 atoms, 24 k-points, with a search for the band edges over many further k-points): 15 s on 16 vCPUs (AMD EPYC).", "Together these used 29 vCPU-minutes.", "Of these, the runs added for a study of the band edges with spin–orbit coupling (methods run: r²SCAN, r²SCAN+SOC) used 18 vCPU-minutes.", "A calculation may also rest on runs that weren't added for it."]}}